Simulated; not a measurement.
{"formula": "BiMgTeO6", "space_group": "P-31c", "property": "electric field gradients and quadrupole couplings", "method": {"name": "r²SCAN", "program": "dft", "known_error": "In our tests on 74 crystals, 83 quadrupole couplings of various elements lay typically 10% from the measured ones, and within 25% four times in five, though small ones can be far off."}, "notes": ["The gradients are for atoms at rest. Vzz is the tensor's principal value of largest size. A coupling is the size of eQVzz/h, for the isotope's tabulated quadrupole moment Q (Stone, IAEA, INDC(NDS)-0833, 2021, and for Bi arXiv:2503.19488). The gradients are calculated with harder PAW data than usual, which can change the gradients at elements other than Bi by about a tenth.", "Spin–orbit coupling is left out, which can move the gradients at and beside Bi and Te. In our tests it moved some heavy elements' by next to nothing, and Bi's in Bi₂Se₃ by over half.", "The remaining notes are on the crystal's structure and ground state.", "By the formula's charges, its Bi or Te has a partly filled s shell, so in the real crystal those ions may split into two valences and open a gap. In our tests BaBiO₃, SrBiO₃ and BiO₂ were metals with one Bi site, but had gaps in lower forms with two."], "caution": "Some of these results are doubtful; see the notes after them.", "values": {"sites": {"Bi": {"Vzz_1e21_V_per_m2": -5.14, "asymmetry": 0.0, "Vzz_axis": "along c", "isotope": "209Bi", "quadrupole_coupling_size_MHz": 52.4, "highest_NQR_line_MHz": 8.74}, "Mg": {"Vzz_1e21_V_per_m2": 0.85, "asymmetry": 0.0, "isotope": "25Mg", "quadrupole_coupling_size_MHz": 4.1, "highest_NQR_line_MHz": 1.23}, "Te": {"Vzz_1e21_V_per_m2": 3.07, "asymmetry": 0.0}, "O": {"Vzz_1e21_V_per_m2": 12.7, "asymmetry": 0.73, "isotope": "17O", "quadrupole_coupling_size_MHz": 7.86, "highest_NQR_line_MHz": 2.18}}}, "structure": {"cell": {"a": 5.231, "c": 9.376}, "sites": [["Bi", "2b", 0, 0, 0], ["Mg", "2c", "1/3", "2/3", 0.25], ["Te", "2d", "2/3", "1/3", 0.25], ["O", "12i", 0.0186, 0.3667, 0.6368]], "relaxed_in": "r²SCAN", "starting_structure": "a calculated one from the Alexandria database"}, "ground_state": {"method": "r²SCAN", "program": "dft", "energy_above_hull_meV_per_atom": 57, "magnetic_order": "none"}, "notes_on_the_results": {"notes": ["By Löwdin's projections, Bi's p orbital along the axis of Vzz holds 0.52 electrons, and the two across it 0.50 each on average. These counts move charge from anions to cations, so they compare only between sites with like neighbours, and to about 0.03 electron. In our tests an imbalance of under 0.2 electron followed the gradient poorly.", "At Mg, Te and O, a coarser mesh of k-points may change the gradient by up to a quarter, or by 0.04 × 10²¹ V/m² where it is small."]}, "run_times": {"this_property": ["r²SCAN single point with electric field gradients, 2 runs (18 atoms, 800 eV cutoff): 18 s (600 k-points) and 25 s (1,008 k-points) on 16 vCPUs (AMD EPYC).", "r²SCAN single point (18 atoms, 600 k-points): 14 s on 16 vCPUs (AMD EPYC).", "Together these used 15 vCPU-minutes."]}}